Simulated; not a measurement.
{"formula": "Y2Cr4Ge3C3", "space_group": "C2/c", "property": "magnetic ground state among collinear orders", "method": {"name": "r²SCAN", "program": "dft", "known_error": "On metals of V to Ni other than oxides and halides in our tests, it told rightly whether a magnet has a net moment or is an antiferromagnet in 82 of 96, made strong magnets' net moments 14% too large on average, and gave moments to 13 of 22 that have no magnetic order. Its competing phases and elements may have used any of our builds. Put on one zero, their energies agreed within 0.13 meV per atom in nine of ten, but about one magnetic run in fifty ended in another state."}, "notes": ["The moments are spins alone, and a site's is that within a sphere whose radius is about 0.4 of its atom's shortest bond.", "A label such as Cr1 counts that element's sites, in the structure's order.", "r²SCAN puts the magnetic metals Cr, Fe and Co too low in energy beside many of their compounds, so one that has been made can seem unstable, most of all where that element is among its competing phases.", "Plain r²SCAN's moments in the antiferromagnetic metals that we tested were about right where the measured ones are large, but 1 to 2 μB too high where those are about 2 μB or less. Plain r²SCAN also gives moments, small or large, to many metals that have no magnetic order."], "caution": "Some of these results are doubtful; see the notes after them.", "structure": {"cell": {"a": 9.387, "b": 5.417, "c": 13.329, "beta": 103.23}, "sites": [["Y", "8f", 0.0409, 0.0789, 0.8841], ["Cr", "8f", 0.1083, 0.4065, 0.0763], ["Cr", "8f", 0.23, 0.4226, 0.4239], ["Ge", "4e", 0, 0.4377, 0.25], ["Ge", "8f", 0.2413, 0.1591, 0.2506], ["C", "4c", 0.25, 0.25, 0], ["C", "8f", 0.09, 0.2697, 0.5001]], "relaxed_in": "r²SCAN", "starting_structure": "a calculated one from the Open Quantum Materials Database"}, "values": {"magnetic_order": "antiferromagnetic", "kind_of_order_is_decided_in_this_method": true, "net_moment_μB_per_formula_unit": 0.0, "site_moments_μB": {"Cr1": [1.8, -1.8], "Cr2": [1.79, -1.79]}, "list_of_orders": [{"order": "the ground state's order (spins opposed in all of the Cr2–Cr2 pairs at 2.67 Å, all of the Cr1–Cr1 pairs at 2.68 Å, all of the Cr1–Cr2 pairs at 2.70 Å and all at 4.56 Å)", "energy_meV_per_magnetic_atom": -126}, {"order": "spins opposed in all of the Cr2–Cr2 pairs at 2.67 Å, all of the Cr1–Cr1 pairs at 2.68 Å, all of the Cr1–Cr2 pairs at 2.70 Å and none at 4.56 Å", "energy_meV_per_magnetic_atom": -98}, {"order": "spins opposed in half of the Cr2–Cr2 pairs at 2.67 Å, half of the Cr1–Cr1 pairs at 2.68 Å, half of the Cr1–Cr2 pairs at 2.70 Å and half at 4.56 Å", "energy_meV_per_magnetic_atom": -57}, {"order": "parallel spins", "energy_meV_per_magnetic_atom": 0}]}, "ground_state": {"method": "r²SCAN", "program": "dft", "energy_above_hull_meV_per_atom": 28}, "notes_on_the_results": {"notes": ["By their coarse meshes of k-points, the list's energies can be several meV off.", "Spins are opposed in all of the Cr1–Cr2 pairs at 2.71 Å and in all of the Cr1–Cr1 pairs at 2.72 Å. The spins form alternating (001) layers, 2.0 to 4.5 Å apart.", "This is the lowest state found from 60 collinear starts. The list's distances and energies, per Cr, are from rougher runs with fewer k-points, on the structure relaxed from parallel spins. With the two compared states relaxed and with the full k-points, this state lies 148 meV per Cr below parallel spins. The list leaves out further states, from −36 up."]}}